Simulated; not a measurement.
{"material": "amorphous Y₀.₈Al₀.₂O₁.₅ on GaAs", "family": "amorphous insulators on silicon, germanium and other cubic channels", "design": {"channel": "GaAs", "host": "Y", "guest": "Al", "share": 0.2, "nitrogen": 0}, "what": "one periodic stack of amorphous Y₀.₈Al₀.₂O₁.₅ and GaAs(001), with two interfaces", "formula": "Al10Ga48Y40As40O87", "method": "A stack is periodic, with two abrupt interfaces on GaAs(001), and has no native oxide, interlayer, hydrogen or fixed charge. Both of the channel's faces end in Ga. The insulator has just enough extra anions to take the electrons of the faces' cut bonds. The insulator was melted and quenched between the faces by the learned potential PET-MAD, with every mass set to 25 u, under restraints that keep the channel whole, its back bonds free of anions, the anions apart and the film unpolarised. Then r²SCAN relaxed it for up to about eight steps at one k-point, with the channel's inner planes held, and lined up the two sides by the potentials at their atoms. The insulator's edges are medians over 6 cells of the glass alone, which PET-MAD quenched and r²SCAN relaxed. They are from PBE0 with 1/ε∞ of exact exchange, in one snapshot of PET-MAD's zero-point and 300 K vibrations. The channel's edges are HSE06's at r²SCAN's lattice, with the valence edge raised as spin–orbit coupling raises r²SCAN's. The code is our DFT code, but for the channel's lattice and spin–orbit shift and the glass's ε∞, which are VASP's.", "check_against_measurements": {"summary": "This method failed its check, against internal photoemission from one group on 12 channels and photoemission from seven groups on silicon. Between channels, a change in the insulator's conduction edge over the channel's valence edge was 0.68 eV off (root mean square), where 0.5 was allowed and predicting no change gives 0.70. A change of insulator was 0.69 eV off for electrons, against 0.64, and 0.87 for holes, against 0.92. Without silica, both were about twice as far off as predicting no change. Against internal photoemission, the conduction edges of insulators other than silica lay 0.5 eV too low on silicon, on average, and 0.5 eV too high on germanium. Barriers for holes were 0.7 eV too high on average, and Al₂O₃'s and HfO₂'s on silicon 0.9 to 2.3 eV too high. Nine of the alloy channels weren't compared, SiGe among them. The channel's gap, which the barrier for electrons subtracts, is unchecked, as are the density, the permittivity and the bonds.", "properties": {}}, "caveats": ["The potential feels no long-range field, and it sets where the ions near the interface end up, and so the interface's dipole. Melting eight pairs again in r²SCAN moved their mean barriers by up to 0.7 eV, and the standard errors leave that out.", "A stack has a gap if r²SCAN gives it over 0.3 eV at its one k-point. The others are averaged in, and the mean is unsound if they are the majority.", "By our own rule, a cell is partly crystallised if its cations' strongest Bragg peak is over half a perfect crystal's. Glassy ones have 0.15 to 0.4 of it, and some lie between.", "The hybrid's gaps of these glasses can miss those of real films by about 2 eV either way. Silica's is 9.9 eV against a measured 8.9 (Afanas'ev and Stesmans, 2000)."], "this_stack": {"electron_barrier_ev": 1.947, "hole_barrier_ev": 2.917, "r2scan_gap_at_one_k_point_ev": 1.87}, "mean_of_all_stacks": {"electron_barrier_ev": 2.0, "hole_barrier_ev": 2.864, "percent_with_a_gap": 100.0}, "partly_crystallised": false, "strongest_bragg_peak_of_the_cations": 0.211, "mean_atom_of_the_channel_faces": {"bonds_to_insulator_anions": 2.0, "bonds_to_insulator_cations": 0.062, "bonds_along_the_face": 0.0, "share_with_under_four_bonds": 0.0}, "largest_force_left_ev_angstrom": 0.067, "quench_ps": 13.8, "structure_from_learned_potential": {"lattice_angstrom": [[11.336, 0.0, 0.0], [0.0, 11.336, 0.0], [0.0, 0.0, 31.679]], "sites_fractional": [["Ga", 0.9949, 0.0101, 0.4415], ["Ga", 0.2962, 0.2708, 0.4488], ["Ga", 0.9954, 0.4722, 0.4577], ["Ga", 0.2587, 0.7901, 0.452], ["Ga", 0.485, 0.9796, 0.4455], ["Ga", 0.7584, 0.2833, 0.4465], ["Ga", 0.4896, 0.5105, 0.4547], ["Ga", 0.8034, 0.7706, 0.4442], ["As", 0.1337, 0.3706, 0.4089], ["As", 0.389, 0.1292, 0.4007], ["As", 0.1242, 0.8823, 0.4004], ["As", 0.3683, 0.6371, 0.4093], ["As", 0.6226, 0.3969, 0.4041], ["As", 0.8628, 0.1354, 0.4021], ["As", 0.6317, 0.8646, 0.4056], ["As", 0.9013, 0.6203, 0.4032], ["Ga", 0.0036, 0.252, 0.3593], ["Ga", 0.2534, 0.0061, 0.3577], ["Ga", 0.0069, 0.7527, 0.3564], ["Ga", 0.2494, 0.5038, 0.3613], ["Ga", 0.5081, 0.2593, 0.3576], ["Ga", 0.746, 0.9995, 0.3584], ["Ga", 0.4997, 0.7467, 0.3595], ["Ga", 0.7577, 0.508, 0.3588], ["As", 0.125, 0.125, 0.3131], ["As", 0.375, 0.375, 0.3131], ["As", 0.125, 0.625, 0.3131], ["As", 0.375, 0.875, 0.3131], ["As", 0.625, 0.125, 0.3131], ["As", 0.875, 0.375, 0.3131], ["As", 0.625, 0.625, 0.3131], ["As", 0.875, 0.875, 0.3131], ["Ga", 0.0, 0.0, 0.2684], ["Ga", 0.25, 0.25, 0.2684], ["Ga", 0.0, 0.5, 0.2684], ["Ga", 0.25, 0.75, 0.2684], ["Ga", 0.5, 0.0, 0.2684], ["Ga", 0.75, 0.25, 0.2684], ["Ga", 0.5, 0.5, 0.2684], ["Ga", 0.75, 0.75, 0.2684], ["As", 0.125, 0.375, 0.2237], ["As", 0.375, 0.125, 0.2237], ["As", 0.125, 0.875, 0.2237], ["As", 0.375, 0.625, 0.2237], ["As", 0.625, 0.375, 0.2237], ["As", 0.875, 0.125, 0.2237], ["As", 0.625, 0.875, 0.2237], ["As", 0.875, 0.625, 0.2237], ["Ga", 0.0, 0.25, 0.1789], ["Ga", 0.25, 0.0, 0.1789], ["Ga", 0.0, 0.75, 0.1789], ["Ga", 0.25, 0.5, 0.1789], ["Ga", 0.5, 0.25, 0.1789], ["Ga", 0.75, 0.0, 0.1789], ["Ga", 0.5, 0.75, 0.1789], ["Ga", 0.75, 0.5, 0.1789], ["As", 0.125, 0.125, 0.1342], ["As", 0.375, 0.375, 0.1342], ["As", 0.125, 0.625, 0.1342], ["As", 0.375, 0.875, 0.1342], ["As", 0.625, 0.125, 0.1342], ["As", 0.875, 0.375, 0.1342], ["As", 0.625, 0.625, 0.1342], ["As", 0.875, 0.875, 0.1342], ["Ga", 0.001, 0.9975, 0.0874], ["Ga", 0.2526, 0.2471, 0.0884], ["Ga", 0.9992, 0.5009, 0.0907], ["Ga", 0.2522, 0.7458, 0.0882], ["Ga", 0.493, 0.0061, 0.089], ["Ga", 0.7489, 0.2522, 0.0887], ["Ga", 0.5013, 0.4994, 0.0873], ["Ga", 0.7496, 0.7518, 0.089], ["As", 0.1197, 0.371, 0.0466], ["As", 0.3702, 0.1253, 0.0392], ["As", 0.1298, 0.8699, 0.0428], ["As", 0.3724, 0.6164, 0.039], ["As", 0.6322, 0.3803, 0.041], ["As", 0.8674, 0.123, 0.0422], ["As", 0.6196, 0.8809, 0.0459], ["As", 0.8826, 0.629, 0.0456], ["Ga", 0.9776, 0.2661, 0.0017], ["Ga", 0.2613, 0.9741, 0.9942], ["Ga", 0.0243, 0.728, 0.9981], ["Ga", 0.2177, 0.4984, 0.9964], ["Ga", 0.5126, 0.2436, 0.9975], ["Ga", 0.7158, 0.0251, 0.9989], ["Ga", 0.4808, 0.7777, 0.001], ["Ga", 0.7833, 0.4964, 0.9978], ["Y", 0.684, 0.6741, 0.5398], ["Y", 0.0103, 0.4097, 0.9195], ["Y", 0.691, 0.3341, 0.8579], ["O", 0.6496, 0.6722, 0.6793], ["Y", 0.2573, 0.0288, 0.6838], ["O", 0.1816, 0.8796, 0.6447], ["O", 0.5727, 0.6086, 0.5951], ["O", 0.705, 0.2336, 0.5001], ["O", 0.333, 0.6633, 0.6106], ["Y", 0.0411, 0.2022, 0.7372], ["O", 0.5391, 0.1304, 0.575], ["O", 0.8841, 0.247, 0.7909], ["O", 0.3933, 0.0116, 0.7347], ["O", 0.6866, 0.1306, 0.645], ["O", 0.5271, 0.3555, 0.5624], ["O", 0.8832, 0.5263, 0.6583], ["O", 0.2564, 0.7753, 0.7737], ["O", 0.1904, 0.2135, 0.6903], ["O", 0.0184, 0.0462, 0.8859], ["O", 0.3124, 0.5187, 0.8118], ["O", 0.97, 0.3354, 0.5835], ["Y", 0.9633, 0.429, 0.8091], ["Y", 0.9862, 0.549, 0.7164], ["Y", 0.2475, 0.6511, 0.6774], ["O", 0.7567, 0.1514, 0.8692], ["Y", 0.2172, 0.0206, 0.5162], ["O", 0.5041, 0.6271, 0.7601], ["Y", 0.5029, 0.7427, 0.6398], ["O", 0.1723, 0.0003, 0.9472], ["O", 0.1318, 0.6253, 0.9699], ["Y", 0.0032, 0.5244, 0.6051], ["Y", 0.8793, 0.7646, 0.8068], ["O", 0.3162, 0.2626, 0.815], ["O", 0.0974, 0.3872, 0.7565], ["O", 0.0087, 0.6124, 0.7926], ["O", 0.0408, 0.2307, 0.9494], ["O", 0.8056, 0.5443, 0.5707], ["O", 0.4002, 0.0822, 0.6446], ["O", 0.4822, 0.316, 0.6467], ["O", 0.2939, 0.2017, 0.5033], ["O", 0.8249, 0.7205, 0.7366], ["O", 0.3677, 0.5971, 0.9145], ["O", 0.0939, 0.1292, 0.8032], ["O", 0.4519, 0.2783, 0.739], ["O", 0.1065, 0.5328, 0.8765], ["Y", 0.2619, 0.3482, 0.6484], ["Y", 0.0103, 0.8766, 0.6748], ["O", 0.6532, 0.9047, 0.7175], ["O", 0.515, 0.1939, 0.8652], ["Al", 0.2073, 0.5912, 0.9167], ["O", 0.2144, 0.4385, 0.9415], ["O", 0.8854, 0.9048, 0.4699], ["Al", 0.2197, 0.1534, 0.8349], ["O", 0.0524, 0.4784, 0.5117], ["Y", 0.9949, 0.7599, 0.5207], ["Y", 0.7449, 0.2986, 0.7461], ["Y", 0.0365, 0.8566, 0.8988], ["O", 0.5314, 0.5814, 0.5056], ["Y", 0.1668, 0.9395, 0.7846], ["Y", 0.3803, 0.3163, 0.8905], ["O", 0.0574, 0.922, 0.5531], ["Y", 0.8166, 0.3673, 0.5421], ["O", 0.1827, 0.7777, 0.5033], ["Al", 0.4526, 0.0165, 0.598], ["O", 0.6844, 0.7008, 0.8167], ["O", 0.8456, 0.4673, 0.7552], ["O", 0.6375, 0.4276, 0.7015], ["O", 0.5703, 0.9304, 0.7988], ["Y", 0.5303, 0.5235, 0.945], ["Y", 0.2155, 0.8033, 0.5835], ["Y", 0.7515, 0.0228, 0.5071], ["Y", 0.1408, 0.3111, 0.5395], ["O", 0.7224, 0.33, 0.606], ["O", 0.8645, 0.3831, 0.4721], ["Al", 0.6887, 0.9776, 0.7663], ["O", 0.547, 0.7219, 0.9511], ["O", 0.7225, 0.5641, 0.95], ["Y", 0.6834, 0.5795, 0.7493], ["Y", 0.4955, 0.5607, 0.8243], ["O", 0.1275, 0.1403, 0.5685], ["Al", 0.0033, 0.0515, 0.5769], ["O", 0.542, 0.4468, 0.8816], ["O", 0.9399, 0.7799, 0.9537], ["O", 0.9532, 0.0395, 0.6305], ["O", 0.4512, 0.7463, 0.8389], ["O", 0.0873, 0.998, 0.723], ["Y", 0.7069, 0.5123, 0.6366], ["Y", 0.5036, 0.223, 0.513], ["Y", 0.3999, 0.787, 0.9061], ["O", 0.7467, 0.9546, 0.949], ["Y", 0.4243, 0.513, 0.5632], ["O", 0.7241, 0.8689, 0.5499], ["O", 0.0532, 0.6926, 0.5803], ["Y", 0.4562, 0.1293, 0.7925], ["O", 0.0747, 0.0943, 0.4797], ["O", 0.3435, 0.9481, 0.5679], ["O", 0.2128, 0.1996, 0.8879], ["O", 0.3554, 0.4657, 0.6967], ["O", 0.8778, 0.3932, 0.8701], ["O", 0.8216, 0.6874, 0.4938], ["Y", 0.6293, 0.0614, 0.9052], ["Al", 0.1123, 0.1204, 0.9209], ["Y", 0.7505, 0.9659, 0.6099], ["O", 0.4109, 0.3754, 0.4732], ["O", 0.824, 0.8419, 0.6548], ["O", 0.0578, 0.8401, 0.8262], ["O", 0.3762, 0.8758, 0.9715], ["O", 0.3889, 0.7744, 0.6915], ["O", 0.5946, 0.8765, 0.8867], ["Al", 0.5788, 0.2598, 0.6063], ["O", 0.8538, 0.0931, 0.5609], ["Al", 0.7423, 0.7876, 0.6967], ["O", 0.8256, 0.956, 0.7896], ["Y", 0.2915, 0.3896, 0.7632], ["Y", 0.7522, 0.7709, 0.9293], ["Al", 0.5923, 0.8151, 0.8361], ["Y", 0.9048, 0.0916, 0.8327], ["Y", 0.1751, 0.6627, 0.8238], ["O", 0.3476, 0.9205, 0.4678], ["O", 0.61, 0.1323, 0.9722], ["O", 0.0773, 0.709, 0.6988], ["O", 0.8998, 0.3969, 0.9778], ["Y", 0.4347, 0.8064, 0.757], ["O", 0.8589, 0.8031, 0.8743], ["O", 0.6421, 0.4169, 0.7985], ["O", 0.4575, 0.3354, 0.9539], ["Y", 0.5506, 0.0645, 0.6891], ["O", 0.5579, 0.9203, 0.6241], ["O", 0.8866, 0.2476, 0.7005], ["O", 0.6415, 0.1223, 0.7534], ["Al", 0.4903, 0.3776, 0.698], ["O", 0.566, 0.0451, 0.4891], ["O", 0.1316, 0.4909, 0.6589], ["O", 0.3046, 0.0276, 0.8227], ["O", 0.2604, 0.4023, 0.5803], ["Y", 0.866, 0.2206, 0.6352], ["O", 0.2039, 0.7431, 0.8926]]}, "structure_after_r2scan": {"lattice_angstrom": [[11.336, 0.0, 0.0], [0.0, 11.336, 0.0], [0.0, 0.0, 31.679]], "sites_fractional": [["Ga", 0.9885, 0.0096, 0.4437], ["Ga", 0.2879, 0.2676, 0.4482], ["Ga", 0.9826, 0.4834, 0.4558], ["Ga", 0.259, 0.7833, 0.4524], ["Ga", 0.48, 0.9786, 0.4445], ["Ga", 0.7632, 0.2789, 0.4473], ["Ga", 0.4837, 0.5058, 0.4542], ["Ga", 0.7966, 0.7712, 0.445], ["As", 0.1268, 0.3725, 0.4098], ["As", 0.3843, 0.1292, 0.4001], ["As", 0.1208, 0.8806, 0.4024], ["As", 0.3664, 0.6339, 0.4082], ["As", 0.6238, 0.3939, 0.4056], ["As", 0.8637, 0.1347, 0.4014], ["As", 0.6273, 0.864, 0.4054], ["As", 0.892, 0.6228, 0.4019], ["Ga", 0.0036, 0.2524, 0.3594], ["Ga", 0.2502, 0.003, 0.3582], ["Ga", 0.0058, 0.7526, 0.3567], ["Ga", 0.2471, 0.501, 0.3613], ["Ga", 0.508, 0.2585, 0.3581], ["Ga", 0.7448, 0.9983, 0.3586], ["Ga", 0.4979, 0.7453, 0.3593], ["Ga", 0.7538, 0.5056, 0.3584], ["As", 0.125, 0.125, 0.3131], ["As", 0.375, 0.375, 0.3131], ["As", 0.125, 0.625, 0.3131], ["As", 0.375, 0.875, 0.3131], ["As", 0.625, 0.125, 0.3131], ["As", 0.875, 0.375, 0.3131], ["As", 0.625, 0.625, 0.3131], ["As", 0.875, 0.875, 0.3131], ["Ga", 0.0, 0.0, 0.2684], ["Ga", 0.25, 0.25, 0.2684], ["Ga", 0.0, 0.5, 0.2684], ["Ga", 0.25, 0.75, 0.2684], ["Ga", 0.5, 0.0, 0.2684], ["Ga", 0.75, 0.25, 0.2684], ["Ga", 0.5, 0.5, 0.2684], ["Ga", 0.75, 0.75, 0.2684], ["As", 0.125, 0.375, 0.2237], ["As", 0.375, 0.125, 0.2237], ["As", 0.125, 0.875, 0.2237], ["As", 0.375, 0.625, 0.2237], ["As", 0.625, 0.375, 0.2237], ["As", 0.875, 0.125, 0.2237], ["As", 0.625, 0.875, 0.2237], ["As", 0.875, 0.625, 0.2237], ["Ga", 0.0, 0.25, 0.1789], ["Ga", 0.25, 0.0, 0.1789], ["Ga", 0.0, 0.75, 0.1789], ["Ga", 0.25, 0.5, 0.1789], ["Ga", 0.5, 0.25, 0.1789], ["Ga", 0.75, 0.0, 0.1789], ["Ga", 0.5, 0.75, 0.1789], ["Ga", 0.75, 0.5, 0.1789], ["As", 0.125, 0.125, 0.1342], ["As", 0.375, 0.375, 0.1342], ["As", 0.125, 0.625, 0.1342], ["As", 0.375, 0.875, 0.1342], ["As", 0.625, 0.125, 0.1342], ["As", 0.875, 0.375, 0.1342], ["As", 0.625, 0.625, 0.1342], ["As", 0.875, 0.875, 0.1342], ["Ga", 0.0015, 0.9965, 0.0876], ["Ga", 0.2543, 0.2446, 0.0885], ["Ga", 0.0003, 0.4989, 0.0907], ["Ga", 0.2521, 0.745, 0.0881], ["Ga", 0.4944, 0.0037, 0.0888], ["Ga", 0.7505, 0.2497, 0.0887], ["Ga", 0.5017, 0.4984, 0.0873], ["Ga", 0.7509, 0.7499, 0.089], ["As", 0.1192, 0.3663, 0.0471], ["As", 0.3693, 0.12, 0.0394], ["As", 0.1266, 0.8668, 0.043], ["As", 0.37, 0.6126, 0.0396], ["As", 0.6314, 0.376, 0.0416], ["As", 0.8668, 0.1182, 0.0424], ["As", 0.6202, 0.8765, 0.0458], ["As", 0.8811, 0.6246, 0.0456], ["Ga", 0.9778, 0.2612, 0.0023], ["Ga", 0.2596, 0.9679, 0.9942], ["Ga", 0.0226, 0.7222, 0.9982], ["Ga", 0.2159, 0.4926, 0.9969], ["Ga", 0.512, 0.238, 0.9981], ["Ga", 0.7148, 0.0206, 0.9986], ["Ga", 0.4797, 0.7717, 0.0016], ["Ga", 0.7816, 0.4895, 0.9981], ["Y", 0.6726, 0.6692, 0.5392], ["Y", 0.0047, 0.3967, 0.9186], ["Y", 0.6815, 0.319, 0.8575], ["O", 0.6397, 0.6608, 0.6787], ["Y", 0.2505, 0.0249, 0.683], ["O", 0.1792, 0.8676, 0.6464], ["O", 0.5622, 0.6014, 0.5946], ["O", 0.7004, 0.226, 0.499], ["O", 0.3259, 0.6552, 0.6099], ["Y", 0.0345, 0.1934, 0.7366], ["O", 0.5266, 0.1335, 0.5752], ["O", 0.8782, 0.2318, 0.7886], ["O", 0.3844, 0.9991, 0.7344], ["O", 0.6978, 0.1046, 0.6505], ["O", 0.5273, 0.3586, 0.5563], ["O", 0.8707, 0.5179, 0.6585], ["O", 0.2505, 0.7633, 0.7744], ["O", 0.1809, 0.2073, 0.6886], ["O", 0.0124, 0.0372, 0.8861], ["O", 0.3028, 0.5067, 0.8131], ["O", 0.9586, 0.3329, 0.5781], ["Y", 0.9547, 0.415, 0.8081], ["Y", 0.9742, 0.5414, 0.7165], ["Y", 0.2373, 0.6444, 0.6764], ["O", 0.7483, 0.1358, 0.8664], ["Y", 0.2121, 0.0082, 0.5151], ["O", 0.4932, 0.6104, 0.7609], ["Y", 0.4943, 0.7362, 0.639], ["O", 0.1737, 0.9938, 0.9465], ["O", 0.1339, 0.6221, 0.9716], ["Y", 0.99, 0.5162, 0.6054], ["Y", 0.8718, 0.7517, 0.8069], ["O", 0.3151, 0.2509, 0.8135], ["O", 0.0917, 0.3772, 0.7569], ["O", 0.9999, 0.5998, 0.7935], ["O", 0.0383, 0.2206, 0.9501], ["O", 0.7929, 0.5372, 0.5711], ["O", 0.3965, 0.0827, 0.6456], ["O", 0.4683, 0.3295, 0.6414], ["O", 0.2856, 0.1943, 0.5022], ["O", 0.818, 0.701, 0.7366], ["O", 0.3627, 0.5882, 0.9156], ["O", 0.0902, 0.1206, 0.8028], ["O", 0.4433, 0.2649, 0.7351], ["O", 0.0987, 0.5251, 0.8781], ["Y", 0.25, 0.3435, 0.6469], ["Y", 0.0055, 0.8677, 0.6753], ["O", 0.6458, 0.8861, 0.7188], ["O", 0.5099, 0.186, 0.8692], ["Al", 0.2015, 0.5827, 0.9176], ["O", 0.2082, 0.4306, 0.9425], ["O", 0.8739, 0.9059, 0.4688], ["Al", 0.2166, 0.1447, 0.8341], ["O", 0.0428, 0.5315, 0.5061], ["Y", 0.0016, 0.7225, 0.519], ["Y", 0.7377, 0.284, 0.7442], ["Y", 0.0306, 0.8469, 0.8984], ["O", 0.5179, 0.5797, 0.5053], ["Y", 0.1625, 0.9289, 0.7841], ["Y", 0.3757, 0.3076, 0.8921], ["O", 0.0573, 0.9094, 0.5523], ["Y", 0.7948, 0.3605, 0.5428], ["O", 0.1891, 0.7719, 0.5047], ["Al", 0.4459, 0.0158, 0.5985], ["O", 0.6759, 0.6907, 0.8162], ["O", 0.8359, 0.4532, 0.7554], ["O", 0.6272, 0.4156, 0.7009], ["O", 0.562, 0.9195, 0.7992], ["Y", 0.5274, 0.5151, 0.9453], ["Y", 0.2086, 0.7988, 0.5835], ["Y", 0.7416, 0.0127, 0.5083], ["Y", 0.1271, 0.2923, 0.5378], ["O", 0.7094, 0.3159, 0.6072], ["O", 0.8696, 0.377, 0.4753], ["Al", 0.6813, 0.9635, 0.7665], ["O", 0.5432, 0.7131, 0.9519], ["O", 0.7199, 0.5568, 0.9506], ["Y", 0.6729, 0.5635, 0.7498], ["Y", 0.4857, 0.5498, 0.8256], ["O", 0.119, 0.1318, 0.5698], ["Al", 0.9982, 0.0356, 0.5763], ["O", 0.5371, 0.4367, 0.8822], ["O", 0.9366, 0.7721, 0.9539], ["O", 0.9515, 0.0246, 0.6303], ["O", 0.4446, 0.7353, 0.8399], ["O", 0.0826, 0.9911, 0.7229], ["Y", 0.6945, 0.5037, 0.6369], ["Y", 0.4954, 0.2175, 0.5099], ["Y", 0.3936, 0.7775, 0.9071], ["O", 0.7432, 0.946, 0.9492], ["Y", 0.4113, 0.5101, 0.5623], ["O", 0.704, 0.8618, 0.5505], ["O", 0.0499, 0.6827, 0.5828], ["Y", 0.4491, 0.1165, 0.7896], ["O", 0.0639, 0.0944, 0.4832], ["O", 0.3367, 0.9461, 0.5688], ["O", 0.2061, 0.1931, 0.8869], ["O", 0.3431, 0.4574, 0.6967], ["O", 0.8726, 0.3746, 0.8694], ["O", 0.8126, 0.6854, 0.4939], ["Y", 0.6241, 0.05, 0.9052], ["Al", 0.1083, 0.1115, 0.9204], ["Y", 0.7479, 0.9507, 0.6111], ["O", 0.4037, 0.3704, 0.4714], ["O", 0.8198, 0.8269, 0.6561], ["O", 0.0512, 0.83, 0.8258], ["O", 0.3755, 0.87, 0.9724], ["O", 0.384, 0.7598, 0.6917], ["O", 0.5904, 0.865, 0.8871], ["Al", 0.5593, 0.2694, 0.6013], ["O", 0.8467, 0.0771, 0.5622], ["Al", 0.7362, 0.7713, 0.6971], ["O", 0.8189, 0.942, 0.7892], ["Y", 0.2854, 0.3808, 0.7628], ["Y", 0.7482, 0.7617, 0.93], ["Al", 0.585, 0.8047, 0.8365], ["Y", 0.9, 0.0788, 0.8317], ["Y", 0.1668, 0.6519, 0.8245], ["O", 0.3441, 0.9168, 0.4669], ["O", 0.6103, 0.1285, 0.9723], ["O", 0.0693, 0.7006, 0.7003], ["O", 0.8988, 0.3909, 0.9782], ["Y", 0.4285, 0.7921, 0.757], ["O", 0.8544, 0.7901, 0.8744], ["O", 0.6323, 0.4012, 0.7984], ["O", 0.4522, 0.3304, 0.9556], ["Y", 0.5482, 0.0471, 0.6884], ["O", 0.5492, 0.9176, 0.6254], ["O", 0.883, 0.2425, 0.6989], ["O", 0.6344, 0.1077, 0.7528], ["Al", 0.4786, 0.3703, 0.696], ["O", 0.557, 0.0411, 0.4894], ["O", 0.12, 0.4839, 0.6579], ["O", 0.2997, 0.0173, 0.8223], ["O", 0.248, 0.3904, 0.5773], ["Y", 0.8583, 0.2052, 0.6346], ["O", 0.1985, 0.7339, 0.8929]]}, "definitions": "The barrier for holes is the channel's valence edge less the insulator's, and that for electrons is the insulator's conduction edge less the channel's. By our own rule, the glass's valence edge passes over one filled level for every 20 anions, which in oxides usually puts it 0.2 to 0.7 eV under the highest, and with nitrogen can put it further. Its conduction edge passes over up to as many empty levels that are spread over fewer than ten atoms.", "run_times": ["r²SCAN and HSE06 on the channel's crystal in our DFT code (8 atoms): 46 s on 16 vCPUs (Intel Xeon).", "melt, quench and vibrations of the glass with PET-MAD, 6 runs (100 atoms): 1,628 to 1,835 s each on 4 vCPUs (AMD EPYC, Intel Xeon).", "r²SCAN relaxation of the glass in our DFT code, 6 runs (100 atoms): 88 to 340 s each on 16 vCPUs (AMD EPYC, Intel Xeon).", "levels of the glass in our DFT code, once with HSE06 and twice with dielectric-dependent PBE0, 6 runs (100 atoms): 212 to 380 s each on 16 vCPUs (AMD EPYC, Intel Xeon).", "melt and quench of the insulator on the channel with PET-MAD, 10 runs (225 atoms): 539 to 1,290 s each on 16 vCPUs (AMD EPYC, Intel Xeon).", "r²SCAN relaxation of the stack in our DFT code, 10 runs (225 atoms): 206 to 502 s each on 16 vCPUs (AMD EPYC, Intel Xeon)."]}